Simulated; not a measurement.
{"formula": "CaFe2O(BO3)2", "space_group": "R32", "property": "magnetic ground state among collinear orders", "method": {"name": "r²SCAN+U (U = 2.5 eV on Fe)", "program": "dft", "known_error": "On oxides and halides with a U in our tests, it told rightly whether a magnet has a net moment or is an antiferromagnet in 158 of 184, missed measured ordered moments by 0.3 μB on average, and gave an order to 10 of 11 that really have none. Its competing phases and elements may have used one too. Put on one zero, their energies agreed within 0.13 meV per atom in nine of ten, but about one magnetic run in fifty ended in another state."}, "notes": ["The moments are spins alone, and a site's is that within a sphere whose radius is about 0.4 of its atom's shortest bond.", "A label such as O2 counts that element's sites, in the structure's order.", "In our tests on oxides, the gap in r²SCAN with a U missed measured ones by 0.5 eV on average, and was about as often too wide as too narrow."], "caution": "Some of these results are doubtful; see the notes after them.", "values": {"magnetic_order": "antiferromagnetic", "kind_of_order_is_decided_in_this_method": true, "net_moment_μB_per_formula_unit": 0.0, "site_moments_μB": {"Fe": [3.68, -3.68], "O2": [0.08, -0.08]}, "list_of_orders": [{"order": "the ground state's order (spins opposed in all of the Fe–Fe pairs at 3.61 Å, 2/3 at 4.92 Å and 2/3 at 5.41 Å)", "energy_meV_per_magnetic_atom": -154}, {"order": "spins opposed in all of the Fe–Fe pairs at 3.61 Å, 2/3 at 4.92 Å and 1/3 at 5.41 Å", "energy_meV_per_magnetic_atom": -153}, {"order": "spins opposed in all of the Fe–Fe pairs at 3.61 Å, none at 4.92 Å and all at 5.41 Å", "energy_meV_per_magnetic_atom": -150}, {"order": "spins opposed in all of the Fe–Fe pairs at 3.61 Å, none at 4.92 Å and none at 5.41 Å", "energy_meV_per_magnetic_atom": -150}, {"order": "parallel spins", "energy_meV_per_magnetic_atom": 0}]}, "structure": {"cell": {"a": 4.927, "c": 24.367}, "sites": [["Ca", "3a", 0, 0, 0], ["Fe", "6c", 0, 0, 0.4271], ["B", "6c", 0, 0, 0.2702], ["O", "3b", 0, 0, 0.5], ["O", "18f", 0.0145, 0.7289, 0.2716]], "relaxed_in": "r²SCAN+U (U = 2.5 eV on Fe)", "starting_structure": "a calculated one from the Alexandria database"}, "ground_state": {"method": "r²SCAN+U", "program": "dft", "energy_above_hull_meV_per_atom": 73}, "notes_on_the_results": {"notes": ["By their coarse meshes of k-points, the list's energies can be several meV off.", "Spins are opposed in all of the Fe–Fe pairs at 3.55 Å and in 2/3 at 4.93 Å. The pairs that O bridges at over 140° are Fe–O–Fe at 3.55 Å (180°), all opposed.", "This is the lowest state found from nine collinear starts. The list's distances and energies, per Fe, are from rougher runs with fewer k-points, on the structure relaxed from parallel spins. With the two compared states relaxed and with the full k-points, this state lies 163 meV per Fe below parallel spins. The list leaves out further states, from −3.8 up."]}}